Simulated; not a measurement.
{"film": "amorphous In–Ga–Zn oxide (In:Ga:Zn = 3:1:1)", "defect": "one added H", "method": "Plane-wave PAW DFT in VASP 6.6.1, with the potentials In_d, Ga_d_GW, Zn, O and H, at 450 eV, in a periodic amorphous cell of about 72 metal atoms, made self-consistent at the one k-point (¼, ¼, ¼). Each run begins with a rough one in PBEsol, which in a charged cell gives a BRMIX warning, as it starts from neutral atoms. Every run is a single point at a structure that r²SCAN relaxed in our DFT code, in a cell that a learned potential had quenched. A defect's structure is a minimum from a search about one site. It needn't be the lowest there, nor its charge the stable one. The cell has one defect for about 100 O, and a uniform background cancels any charge. Its O are matched to the perfect film's by the least movement, which also names any vacant site, and a distance from the defect is from the nearest of that site and its H. The O K edge is the absorption of X-rays by one O's 1s electron, in the dipole approximation, as the mean of three polarisations. The cell is made self-consistent, without spin, with a whole 1s electron or half of one taken from that O and from the cell, in the meta-GGA r²SCAN or LAK. With that density held, the empty levels are found at four special k-points. A line's energy is its level, plus the cost in total energy of the whole hole in the same functional, plus one constant for each method, which puts crystalline ZnO's highest peak at 537.6 eV, the median of seven published spectra, which span 1.1 eV. Lines are Gaussians, 1 eV wide at half height, and there are no vibrations or excitations of a second electron. Everything is for 528 to 548 eV. The edge is where the cross-section first reaches 0.25 Mb, the mean energy is weighted by it, and a peak is a maximum that stands out by 3% of the highest. An initial-state shift is the depth of r²SCAN's 1s level with no hole, less the mean in the perfect cell. For that, the levels of the half of the atoms that lie furthest from the defect are aligned with the perfect cell's. The O is the hydroxyl's, or at a vacancy the one within 4 Å whose level the vacancy changes most, up or down. It's compared with the O at the same site of the perfect film. A film's spectrum would be the mean over all its O. The initial-state shifts aren't corrected for the charged defect's periodic images or background. In, Ga and Zn count as bonded to O within 2.65, 2.35 and 2.5 Å, and to H within 2.45, 2.2 and 2.25, and H to O within 1.3.", "film's_making": "The film is modelled by 8 cubic, periodic and stoichiometric cells of 168 atoms, with no surface and no hydrogen of their own. A learned potential cooled each from a melt, at 10 K/ps from 1,900 to 700 K, at no pressure. r²SCAN relaxed the cells to zero pressure, though a cube keeps a shear stress of about 1 GPa, and aged them: it put a vacancy (neutral, and +2) or a proton at each O, or a hydride beside each metal atom, relaxed, undid that and relaxed again, and kept any form that was over 0.04 eV lower with no O–O or metal–metal bond. A wider search can still find lower ones. A sputtered or ALD film isn't made so, and its structure may differ.", "known_errors": "At three sites in r²SCAN with a whole hole, a 3×3×3 mesh in place of the four k-points changed the cross-section by 1% on average, and moved the edge and peaks by at most 0.1 eV, though a faint peak can come or go. No larger cell was tried, and no second code has repeated a spectrum.", "lab_check": "Six measured peaks of crystalline β-Ga₂O₃, In₂O₃ and Mg(OH)₂ were compared with our nearest ones. On the scale that we had fixed beforehand, from the highest peaks of ZnO and MgO, r²SCAN's with a whole hole were 1.0 eV off on average, or 30% of the peaks' spacing, which misses our bar of 15%. That matched different peaks of MgO, so after seeing the spectra we set the scale here on ZnO alone. On it the miss is 0.5 eV (15%) with a whole hole in either functional, which is no fresh test. Half a hole does as well on the oxides, but gives no separate first peak in the hydroxide. The heights weren't checked, and we found no measured spectrum of a film like these or of a defect.", "series": "O K edges: added H atoms in amorphous In–Ga–Zn oxide (In:Ga:Zn = 3:1:1)", "cell": {"name": "cell 8, site 110", "atoms_with_no_defect": "In42 Ga14 Zn14 O98", "side_Å": 12.97, "film's_density_g/cm³": 6.27}, "charge": "+1", "hydrogen_is": "a hydroxyl", "atoms_within_4_Å_of_the_defect_or_described_below,_by_their_numbers_in_this_cell,_xyz_in_Å": "H 168: 0.00 0.00 0.00; O 89: 0.09 -0.95 -0.17; O 70: -0.22 1.45 -1.17; In 18: -0.77 -0.46 -2.18; O 145: 1.95 0.58 1.35; Zn 69: 0.41 0.48 2.46; Zn 67: -1.91 -1.42 0.95; In 7: 2.30 -1.20 0.09; In 35: 1.67 2.00 -0.26; O 120: -2.60 -0.81 -0.85; O 83: 2.51 0.38 -1.34; O 96: -0.80 -1.00 2.77; O 110: -0.95 1.89 2.35; In 31: -1.70 2.83 -1.09; Zn 58: -0.13 -3.44 -0.60; O 105: -1.03 -2.59 -2.19; O 79: -1.00 -3.26 1.11; O 82: -3.23 0.18 1.59; O 159: 2.03 -2.23 1.99; O 99: 1.86 -3.32 -0.47; O 136: 1.50 3.44 1.22; Ga 42: -3.95 0.40 -0.37", "O": "atom 89", "is": "a hydroxyl's O", "neighbours_(and_how_many_O_each_metal_has)": "In at 2.23 Å (6 O), In at 2.24 Å (6 O), Zn at 2.34 Å (6 O); H at 0.974 Å", "from_the_defect_Å": 0.97, "in_the_perfect_film": "Zn at 2.12 Å (5 O), In at 2.12 Å (6 O), In at 2.13 Å (6 O), Zn at 2.14 Å (6 O)", "moved_from_there_Å": 0.23, "initial-state_shift_in_r²SCAN_eV": 0.46, "of_which_the_change_from_the_perfect_film_eV": 1.34, "absorption_in_the_perfect_film": {"cross-section_in_Mb_at_every_0.5_eV_from_528_eV": {"r²SCAN, whole hole": "0.00 0.00 0.00 0.01 0.04 0.10 0.18 0.28 0.45 0.65 0.81 0.81 0.66 0.62 0.61 0.51 0.47 0.51 0.53 0.61 0.81 0.99 1.15 1.19 0.96 0.69 0.54 0.49 0.45 0.39 0.34 0.34 0.32 0.29 0.26 0.27 0.29 0.29 0.28 0.28 0.29", "r²SCAN, half a hole": "0.00 0.00 0.02 0.05 0.10 0.16 0.23 0.33 0.48 0.71 0.87 0.82 0.73 0.72 0.64 0.53 0.51 0.52 0.54 0.65 0.80 0.99 1.29 1.44 1.29 1.02 0.83 0.72 0.60 0.49 0.46 0.44 0.39 0.34 0.33 0.35 0.35 0.33 0.32 0.33 0.34", "LAK, whole hole": "0.00 0.00 0.00 0.02 0.05 0.12 0.19 0.29 0.46 0.65 0.80 0.78 0.61 0.58 0.56 0.48 0.46 0.50 0.52 0.61 0.80 0.95 1.10 1.12 0.91 0.66 0.54 0.50 0.45 0.38 0.34 0.34 0.32 0.28 0.26 0.27 0.29 0.29 0.28 0.28 0.29"}, "peaks_in_eV_(and_Mb)": {"r²SCAN, whole hole": "533.2 (0.84), 539.3 (1.21)", "r²SCAN, half a hole": "533.1 (0.87), 539.5 (1.44)", "LAK, whole hole": "533.2 (0.82), 539.3 (1.15)"}, "edge_eV": {"r²SCAN, whole hole": 531.35, "r²SCAN, half a hole": 531.13, "LAK, whole hole": 531.32}, "mean_energy_eV": {"r²SCAN, whole hole": 538.43, "r²SCAN, half a hole": 538.63, "LAK, whole hole": 538.43}}, "absorption_with_the_defect": {"cross-section_in_Mb_at_every_0.5_eV_from_528_eV": {"r²SCAN, whole hole": "0.00 0.00 0.00 0.00 0.00 0.00 0.00 0.02 0.06 0.14 0.23 0.37 0.68 1.09 1.26 0.97 0.66 0.62 0.61 0.58 0.61 0.72 0.92 1.11 1.16 1.09 1.01 0.87 0.66 0.53 0.48 0.44 0.39 0.34 0.32 0.32 0.32 0.31 0.29 0.29 0.29", "r²SCAN, half a hole": "0.00 0.00 0.00 0.00 0.00 0.00 0.01 0.04 0.09 0.16 0.23 0.34 0.51 0.73 0.95 0.97 0.78 0.68 0.61 0.54 0.54 0.60 0.76 1.05 1.26 1.34 1.44 1.26 0.98 0.83 0.75 0.66 0.55 0.47 0.44 0.42 0.41 0.38 0.37 0.35 0.34", "LAK, whole hole": "0.00 0.00 0.00 0.00 0.00 0.00 0.00 0.02 0.06 0.13 0.22 0.35 0.66 1.10 1.28 0.98 0.64 0.59 0.59 0.58 0.60 0.69 0.86 1.04 1.11 1.05 0.98 0.88 0.68 0.53 0.47 0.45 0.40 0.35 0.32 0.31 0.32 0.31 0.29 0.28 0.29"}, "peaks_in_eV_(and_Mb)": {"r²SCAN, whole hole": "534.9 (1.27), 539.8 (1.17)", "r²SCAN, half a hole": "535.3 (1.00), 541.0 (1.44)", "LAK, whole hole": "534.9 (1.29), 539.9 (1.11)"}, "edge_eV": {"r²SCAN, whole hole": 533.09, "r²SCAN, half a hole": 533.12, "LAK, whole hole": 533.16}, "mean_energy_eV": {"r²SCAN, whole hole": 539.28, "r²SCAN, half a hole": 539.94, "LAK, whole hole": 539.3}}, "change_from_the_perfect_film_eV": {"edge": {"r²SCAN, whole hole": 1.74, "r²SCAN, half a hole": 1.99, "LAK, whole hole": 1.84}, "mean energy": {"r²SCAN, whole hole": 0.85, "r²SCAN, half a hole": 1.31, "LAK, whole hole": 0.86}}, "run_times": ["r²SCAN ground state, with core levels and field gradients, in VASP, 2 runs (168 to 169 atoms): 617 to 690 s each on 16 vCPUs (AMD EPYC).", "r²SCAN single point with a core hole, and its absorption at that density, in VASP, 2 runs (168 to 169 atoms): 1,465 to 2,193 s each on 16 vCPUs (Intel Xeon).", "r²SCAN single point with half a core hole, and its absorption at that density, in VASP, 2 runs (168 to 169 atoms): 1,582 to 2,279 s each on 16 vCPUs (AMD EPYC, Intel Xeon).", "LAK single point with a core hole, and its absorption at that density, in VASP, 2 runs (168 to 169 atoms): 2,074 to 3,312 s each on 16 vCPUs (AMD EPYC).", "LAK ground state, with core levels and field gradients, in VASP, 2 runs (168 to 169 atoms): 721 to 789 s each on 16 vCPUs (AMD EPYC, Intel Xeon)."]}